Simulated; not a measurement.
{"formula": "BaCa3Au4", "space_group": "P4/mmm", "property": "Mössbauer parameters", "of": {"nucleus": "197Au"}, "method": {"name": "r²SCAN", "program": "dft", "known_error": "Those of linear gold(I) were 11 to 38% too small, and those of square-planar gold(III) up to 1.9 mm/s off, most of all where the measured one is near zero."}, "notes": ["Spin–orbit coupling is left out, which can move the gradients at and beside Au. In our tests it moved some heavy elements' by next to nothing, and Bi's in Bi₂Se₃ by over half.", "The line was fitted to shifts from −1.47 to +2.45 mm/s, so one outside that range may be further off."], "values": {"sites": {"Au": {"isomer_shift_mm_per_s": null, "quadrupole_splitting_mm_per_s": 0.83, "Vzz_1e21_V_per_m2": 7.54, "asymmetry": 0.48, "Vzz_axis": "at right angles to c"}}}, "structure": {"cell": {"a": 5.291, "c": 7.336}, "sites": [["Ba", "1a", 0, 0, 0], ["Ca", "1b", 0, 0, 0.5], ["Ca", "1c", 0.5, 0.5, 0], ["Ca", "1d", 0.5, 0.5, 0.5], ["Au", "4i", 0, 0.5, 0.2778]], "relaxed_in": "r²SCAN", "starting_structure": "a calculated one from the Alexandria database"}, "ground_state": {"method": "r²SCAN", "program": "dft", "energy_above_hull_meV_per_atom": 72, "magnetic_order": "none"}, "notes_on_the_results": {"notes": ["The parameters are for atoms at rest. Velocities are for the γ ray of 77.3 keV. The splitting has the sign of eQVzz, for the ground level's tabulated quadrupole moment Q of +547 mb (Stone, IAEA, INDC(NDS)-0833, 2021).", "At Au the isomer shift comes out as +6.68 mm/s.", "At Au, a coarser mesh of k-points changes the quadrupole splitting by 0.08 mm/s.", "By Löwdin's projections in the DFT code, Au's d orbitals hold 9.71 electrons, and dxy + dx²−y² − (dxz + dyz)/2 − dz² is +0.01, with z along the axis of Vzz. These counts move charge from anions to cations, so they compare only between sites with like neighbours, and to about 0.03 electron. A positive imbalance makes Vzz more positive, but uneven p orbitals, which aren't counted, often outweigh it.", "The isomer shift is against a source in Pt, from the density at the nucleus by a straight line that is fitted to the measured shifts of 12 sites. It misses those by nearly a fifth of their range, so the shift isn't given as a value."]}, "run_times": {"this_property": ["r²SCAN single point with electric field gradients (8 atoms, 1,936 k-points): 95 s on 4 vCPUs (Intel Xeon).", "r²SCAN single point with electric field gradients on a coarser k-mesh as a check (8 atoms, 864 k-points): 30 s on 4 vCPUs (Intel Xeon).", "r²SCAN single point (8 atoms, 490 k-points): 31 s on 4 vCPUs (Intel Xeon).", "Together these used 10 vCPU-minutes."]}}